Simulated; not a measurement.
{"step": "CH3OH* → CH3O* + H*", "face": "D0₂₃-ZrAl₃(110)", "about": "Part of a network of reactions for the thermal atomic layer deposition of ZrAl3 on itself. The slab was cut from the crystal at rev-vdW-DF2's lattice (a = 4.007, c = 17.296 Å), and is 8.6 Å thick, with its lowest 57% of atoms held and Al outermost. In rev-vdW-DF2 it had the lowest surface energy of 26 endings of 5 low-index faces that aren't polar, each in its smallest cell, at chemical potentials midway between those of the film's equilibria with its two neighbouring solids. In rev-vdW-DF2's tests of this slab with Cl, CO and an adatom, a finer k-mesh than the energies' moved an energy of adsorption by up to 0.03 eV (1.9%), a wider cell (where the site was the same) by 0.01 eV (0.7%), and more held layers by 0.05 eV (3.6%), where the percentages are of those energies' mean size. The film is taken to be this form of the crystal, though it may grow in another, or be amorphous.", "method": "Plane-wave PAW DFT in our DFT code. rev-vdW-DF2 made the structures and vibrations, from starts that learned potentials proposed, and r²SCAN+rVV10, optB88-vdW and RPBE are single points on those structures. optB88-vdW is close kin to rev-vdW-DF2, so their agreement shows little, and RPBE has no dispersion, so it binds large fragments too weakly. A star marks what is adsorbed. Each fragment is alone in its cell on a clean face, where a film that grows is crowded and rough. Energies are electronic, with no zero-point energy unless they say so. The slab is Al66Zr18, with its lowest 48 atoms held, in a cell of 1.47 nm² by 25 Å, with a dipole correction. Its k-mesh is 2×2 shifted for structures and 3×3 shifted for energies, which are extrapolated from a Gaussian smearing of 0.2 eV. Each energy had a search for lower electronic states. rev-vdW-DF2's also tested for a magnet, and the other methods have spin only where it found one. Wavenumbers are with the slab held still, so by the reduced mass the stretch of a bond to one of its atoms is too low, by up to about half where that atom is much the lighter. Reactants and products are each at their lowest found, and apart, from runs that aren't among those timed here. Free molecules and solids were relaxed in rev-vdW-DF2 too, in cells and meshes of their own, and each method has one cutoff for them and the slab. Atoms count as bonded within 1.22 times the sum of their covalent radii plus 0.1 Å, and hollows of different stacking aren't told apart.", "search": "The learned potential PET-MAD began 18 scans and 40 guesses with the bonds half made, and refined the lowest, which it also tried at 24 other places. Another learned potential climbed from 32 copies of the lowest tops. DFT tried 3 of the lowest paths, and a lower one may exist. Moves between sites and conformers are taken to be faster than the step. One calculator jumped between all these structures, which is the likely cause of any warning on its trajectory's energy.", "known_errors": ["Against 15 barriers of small molecules on Ru, Rh, Ir and NiAl, derived from measurements (three are those of functionals that match molecular beams, one of them RPBE), the mean absolute error was 0.41 eV (46% of the mean size) in rev-vdW-DF2, 0.50 (55%) in r²SCAN+rVV10, 0.35 (39%) in optB88-vdW and 0.16 (18%) in RPBE. On average rev-vdW-DF2 put the 7 from the gas 0.56 eV (77%) too low, the 5 splittings on the surface 0.29 eV (31%) too low and the 3 recombinations 0.28 eV (22%) too high. In rev-vdW-DF2, 29 differences between them of over 0.2 eV (0.87 on average) were 58% off, and 86% had the right sign. So rev-vdW-DF2 missed our pass mark (0.2 eV and 25%, with differences under 50% off and 85% right in sign). RPBE met it. Trends between faces are barely tested. No measured case had a halogen, a precursor or a large ligand, or was on Mo or a silicide.", "A random 162 steps were searched again on PET-MAD alone, about three times as hard and from another seed. In rev-vdW-DF2 its top was over 0.1 eV lower (about 14% of a typical barrier) in 24, and that much higher in 11. Only 10 of the lower ones were converged saddles that lead to the products, and those were at most 0.5 eV lower.", "As a test of the program alone, VASP made r²SCAN+rVV10 single points on the same structures for 1099 steps of smaller fragments without spin. Its barriers differed from our DFT code's by a mean 0.004 eV (0.6% of their mean size), and by at most 0.03."], "outcome": "The top is a saddle that was converged on DFT's forces, with a negative curvature along its mode. DFT relaxations from its two sides gave the structures before and after it. Those could stop at 0.05 eV/Å, so either may be a shelf and no true minimum.", "top_above_the_reactants_eV": {"rev-vdW-DF2": 0.44, "r²SCAN+rVV10": 0.51, "optB88-vdW": 0.41, "RPBE": 0.48, "range": "0.10 eV, 22% of their mean size (0.10 eV without RPBE)"}, "top_above_the_free_molecule_eV": {"rev-vdW-DF2": -0.35, "r²SCAN+rVV10": -0.36, "optB88-vdW": -0.4, "RPBE": 0.14, "range": "0.54 eV, 173% of their mean size (0.05 eV without RPBE)", "signs": "differ, but only by RPBE's"}, "reaction_energy_eV": {"rev-vdW-DF2": -1.32, "r²SCAN+rVV10": -1.38, "optB88-vdW": -1.38, "RPBE": -1.14, "range": "0.24 eV, 18% of their mean size (0.06 eV without RPBE)", "signs": "agree"}, "rates": {"about": "By transition-state theory, at kT/h over the highest in free energy of the top and the two sides, with no tunnelling, diffusion or count of equivalent paths. Where two fragments meet, a constant is per site, and is to be multiplied by both coverages. The adsorbate's atoms vibrate harmonically on a rigid slab, with imaginary modes and those under 50 cm⁻¹ raised to that, which understates the entropy of what is loosely bound.", "°C": [200, 300, 400], "forward": {"rev-vdW-DF2_zero_point_change_to_the_top_eV": -0.2, "rev-vdW-DF2_prefactor_over_the_top_at_300_°C_per_s": "4.1e+12", "log10_rate_constant_per_s": {"rev-vdW-DF2": [10.0, 10.5, 10.9], "r²SCAN+rVV10": [9.2, 9.9, 10.3], "optB88-vdW": [10.3, 10.8, 11.1], "RPBE": [9.5, 10.1, 10.5], "range": [1.1, 0.9, 0.8], "range_without_RPBE": [1.1, 0.9, 0.8]}}, "backward": {"rev-vdW-DF2_zero_point_change_to_the_top_eV": -0.06, "rev-vdW-DF2_prefactor_over_the_top_at_300_°C_per_s": "2.1e+13", "log10_rate_constant_per_s": {"rev-vdW-DF2": [-4.9, -1.6, 0.6], "r²SCAN+rVV10": [-6.3, -2.8, -0.4], "optB88-vdW": [-5.2, -1.9, 0.4], "RPBE": [-3.4, -0.4, 1.6], "range": [2.9, 2.4, 2.0], "range_without_RPBE": [1.4, 1.2, 1.0]}}, "from_the_gas": {"about": "Of an ideal gas that is trapped at every collision, and then either leaves or takes this step, on 15 sites a nm².", "collisions_per_site_and_s_at_10_Pa": [14000.0, 13000.0, 12000.0], "log10_chance_per_collision": {"rev-vdW-DF2": [0.0, -0.1, -0.2], "r²SCAN+rVV10": [0.0, 0.0, -0.1], "optB88-vdW": [0.0, 0.0, -0.1], "RPBE": [-3.6, -3.5, -3.3], "range": [3.6, 3.5, 3.2], "range_without_RPBE": [0.0, 0.1, 0.1]}}}, "in_rev-vdW-DF2": {"apart": {"CH3OH*": "O to 1 Al", "CH3O*": "O to 2 Al", "H*": "H to 2 Al"}, "along_the_path": {"before": {"eV_against_the_top_on_the_structures_mesh": -0.39, "parting_O5–H6_Å": 0.98, "bonded": "O to 1 Al"}, "top": {"eV_against_the_top_on_the_structures_mesh": 0.0, "parting_O5–H6_Å": 1.32, "bonded": "O to 1 Al; H to 1 Al"}, "after": {"eV_against_the_top_on_the_structures_mesh": -1.39, "parting_O5–H6_Å": 3.0, "bonded": "O to 2 Al and 1 Zr; H to 2 Al"}}, "at_the_top": {"bonds_to_the_slab_Å": {"O5–Al(s)": [1.85], "H6–Al(s)": [1.92]}, "own_bonds_Å": {"C1–H2": 1.1, "C1–H3": 1.1, "C1–H4": 1.1, "C1–O5": 1.44}, "bader_charge_e": -0.92, "bader_charges_e": {"C1": 0.47, "H2": 0.01, "H3": 0.01, "H4": 0.02, "O5": -1.22, "H6": -0.21}, "work_function_eV": {"clean": 4.21, "with_it": 4.11}, "largest_move_of_a_slab_atom_Å": 0.2, "wavenumbers_cm-1": "1190i 61 75 116 177 253 422 738 976 992 1137 1149 1413 1431 1443 2903 2974 3014", "structure_Å": "C1 0.00 0.00 2.79; H2 -0.40 -1.01 2.64; H3 1.07 -0.01 2.54; H4 -0.13 0.30 3.84; O5 -0.70 0.93 1.95; H6 0.12 1.82 1.42; Al(s) -1.04 0.62 0.15; Al(s) 1.10 2.79 0.09"}}, "notes": ["No barrier was sought between the gas and its adsorbed state."], "run_times": ["a search for a fragment's poses with the learned potential PET-MAD (90 atoms): 232 s on 16 vCPUs (AMD EPYC).", "a search for a step's saddles with the learned potential PET-MAD (90 atoms): 664 s on 16 vCPUs (AMD EPYC).", "rev-vdW-DF2 search for a saddle and its ends in our DFT code, with the learned potential PET-MAD choosing the steps (90 atoms): 767 s on 16 vCPUs (Intel Xeon).", "rev-vdW-DF2 relaxation of a slab in our DFT code (84 atoms): 34 s on 16 vCPUs (Intel Xeon).", "rev-vdW-DF2 single point on a slab in our DFT code, with a search for lower electronic states, 3 runs (84 to 90 atoms): 63 to 281 s each on 16 vCPUs (AMD EPYC, Intel Xeon).", "r²SCAN+rVV10 single point on a slab in our DFT code, with a search for lower electronic states, 2 runs (84 to 90 atoms): 99 to 267 s each on 16 vCPUs (AMD EPYC, Intel Xeon).", "optB88-vdW single point on a slab in our DFT code, with a search for lower electronic states, 2 runs (84 to 90 atoms): 56 to 58 s each on 16 vCPUs (AMD EPYC, Intel Xeon).", "RPBE single point on a slab in our DFT code, with a search for lower electronic states, 2 runs (84 to 90 atoms): 31 to 62 s each on 16 vCPUs (AMD EPYC, Intel Xeon).", "searches for saddles and their ends with a learned potential, and not DFT (90 atoms): 17 s on one shared H100.", "rev-vdW-DF2 force constants of an adsorbate by finite differences in our DFT code (90 atoms): 463 s on 16 vCPUs (Intel Xeon)."]}